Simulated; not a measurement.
{"formula": "Co3PtAl4", "space_group": "P4/mmm", "property": "magnetic ordering temperature, exchange couplings and magnons", "method": {"name": "r²SCAN linear response, with a classical Monte Carlo", "program": "The DFT code and UppASD 6.0.2"}, "notes": ["The spins are turned slightly, with all the electrons free to relax, and the energy is mapped on E = −Σ J e·e over pairs of unit vectors, so a positive J favours parallel spins.", "The model leaves out anisotropy, which can hold a collinear order against a small gain.", "The Curie–Weiss temperature is much rougher than an ordering temperature, and can have the wrong sign where couplings compete.", "A coupling's neighbours are the number of such pairs that an atom of its first site has, on average.", "An element's sites are numbered as they come in the structure.", "The values leave out spin–orbit coupling.", "The remaining notes are on the crystal's structure and ground state.", "r²SCAN puts the magnetic metals Cr, Fe and Co too low in energy beside many of their compounds, so one that has been made can seem unstable, most of all where that element is among its competing phases.", "r²SCAN can give a metal moments that are too large, or that the real one lacks, and can choose the wrong order."], "caution": "Some of these results are doubtful; see the notes after them.", "structure": {"cell": {"a": 4.119, "c": 5.796}, "sites": [["Co", "1a", 0, 0, 0], ["Co", "1b", 0, 0, 0.5], ["Co", "1c", 0.5, 0.5, 0], ["Pt", "1d", 0.5, 0.5, 0.5], ["Al", "4i", 0, 0.5, 0.2357]], "relaxed_in": "r²SCAN", "starting_structure": "a calculated one from the Alexandria database"}, "values": {"curie_temperature_K": null, "mean_field_temperature_K": null, "curie_weiss_temperature_K": 173, "model_keeps_the_order": false, "magnon_bandwidth_meV": null, "mean_spins_with_what_they_induce_μB": {"Co1": 0.38, "Co2": 1.1, "Co3": 0.91}, "chief_couplings": [{"pair": "Co1–Co2", "distance_Å": 2.9, "neighbours": 2, "spins": "opposed", "J_meV": 11.9}, {"pair": "Co1–Co3", "distance_Å": 2.91, "neighbours": 4, "spins": "parallel", "J_meV": 11.3}, {"pair": "Co2–Co3", "distance_Å": 4.11, "neighbours": 8, "spins": "opposed", "J_meV": -8.0}, {"pair": "Co1–Co1", "distance_Å": 4.12, "neighbours": 4, "spins": "parallel", "J_meV": -1.0}, {"pair": "Co2–Co2", "distance_Å": 4.12, "neighbours": 4, "spins": "parallel", "J_meV": -7.0}, {"pair": "Co2–Co2", "distance_Å": 5.8, "neighbours": 2, "spins": "parallel", "J_meV": 12.0}, {"pair": "Co2–Co2", "distance_Å": 5.83, "neighbours": 4, "spins": "parallel", "J_meV": 27.5}, {"pair": "Co3–Co3", "distance_Å": 4.12, "neighbours": 4, "spins": "parallel", "J_meV": -3.8}, {"pair": "Co3–Co3", "distance_Å": 5.8, "neighbours": 2, "spins": "parallel", "J_meV": 27.9}]}, "ground_state": {"method": "r²SCAN", "program": "dft", "energy_above_hull_meV_per_atom": 2, "magnetic_order": "ferrimagnetic", "kind_of_order_is_decided_in_this_method": false}, "notes_on_the_results": {"notes": ["In this calculation it is a metal.", "All of one atom's couplings add up to: Co1 +28.6, Co2 +148, Co3 +196 meV. In such a sum each counts as positive where it favours this order. The model fades them out between 12 and 24 Å, and each sum is of the faded ones, though the chief couplings are given whole. In the model, parallel spins lie 33 meV per spin above this order, with the structure held.", "Cooled in UppASD, the model ends in a spiral or canted state, 1.9 meV per spin below this order. That gain is 3.0% of the cooled state's energy. In that state the Co1–Co2 pairs at 2.90 Å that are opposed in this order have a mean cosine of −0.17, and the Co2–Co3 pairs at 4.11 Å that are opposed in this order have a mean cosine of −0.67.", "In a classical Monte Carlo (UppASD) the cooled state orders at 494 K, against 647 K in mean field. Since that state isn't the collinear order that was calculated, neither of its temperatures is given as a value. Couplings from small turns may not hold so far from the calculated order, so they suggest only that turning some spins would lower it. Moments this small change their size as they turn, which the model leaves out, so the temperatures may be wrong by a factor of two or more. In a ferrimagnet the Curie–Weiss temperature describes only the susceptibility far above the transition, and says little about the transition itself.", "The response is on a k-mesh of 864 points, with a smearing of 0.1 eV.", "A metal's distant couplings converge slowly. In our test on 142 metals of up to 16 atoms, by the force theorem, a k-mesh 1.5 times as fine, with the couplings faded out by 36 Å, changed the mean-field temperature by a median 1%. It changed those stiffnesses and magnon speeds that we would give as values by a median 3%, and one in ten by over 14%, and it reversed the order's stability against small turns in 9 of the metals."]}, "run_times": {"this_property": ["r²SCAN single point (8 atoms, 150 k-points, spin-polarised, light settings): 6 s on 4 vCPUs (AMD EPYC).", "r²SCAN single point with exchange couplings (8 atoms, 864 k-points, spin-polarised): 8.3 min on 4 vCPUs (Intel Xeon).", "UppASD, classical Heisenberg Monte Carlo temperature scan with the model's ground state (3 spins and 2,650 couplings per cell, supercells of some thousands of spins): 8.3 min on 4 vCPUs (Intel Xeon).", "Together these used 67 vCPU-minutes."]}}